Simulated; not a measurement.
{"material": "I4/m Hf₅Te₄(110) on P6/mmm HfB₂(10-11)", "family": "joints between two conductors", "design": {"substrate": "HfB2", "film": "Hf5Te4", "fit": 1}, "method": "One abrupt interface between two stoichiometric slabs in vacuum, at 0 K, with the film strained to the substrate. Indices are on the axes of each space group's standard setting. Each crystal was relaxed beforehand in r²SCAN+rVV10 in VASP. The learned potential PET-MAD ranked its faces and endings, and with D3 chose the arrangement, and but for magnetic metals and some other magnets set the film's thinning and inner displacements and each slab's far face, which DFT holds as they are. r²SCAN+rVV10 in our DFT code (PAW, 480 eV, dipole correction) relaxed up to 6 Å on each side of the interface, and the same atoms of each slab alone, for up to three pairs of endings. The values are those of the pair with the highest work of separation less the cost of its two cuts, which is the potential's less what the bare slabs gain in DFT.", "check_against_measurements": {"summary": "The works were compared with published values for 30 pairs. The 6 pairs of solid elements, whose values rest on estimated surface energies, were 0.27 J/m² off (root mean square), but the 24 of a metal on a carbide, nitride or boride, mostly measured as liquid drops and then raised by 28% (the median by which the solid metals' calculated surface energies exceed their liquids' measured surface tensions), were 1.3 J/m² too high on average, and their differences hardly beat predicting none (1.15 against 1.26 J/m²). The work functions of 41 faces, nearly all of elements, were 0.31 eV off, and 0.11 eV too low on average. Works between other compounds, and the distance, are unchecked. About a fifth of the library was added after this comparison: most of its magnets, ordered alloys and semimetals, every crystal of over 24 atoms, and those with Pr, Nd or a noble gas.", "properties": {"work of separation": {"bar": "missed, with an error in a change of 1.18 J/m², against a bar of 0.45 and 1.44 for predicting no change", "least_change_taken_as_resolved": "1.45 J/m²"}, "contact potential": {"bar": "missed, with an error in a change of 0.41 eV, against a bar of 0.30 and 0.82 for predicting no change", "least_change_taken_as_resolved": "0.45 eV"}}}, "warnings": ["Nothing tests how far the two crystals would react in time, or whether this interface could be grown. Other faces, endings or oxygen contents can give very different values."], "substrate": {"formula": "HfB2", "space_group": "P6/mmm", "lattice_lengths_A": [3.133, 3.133, 3.475], "face": "(10-11)", "cells_in_the_ending": 1, "outer_planes_before_relaxing": "B, Hf at 0.4 Å, B at 0.7 Å, B at 2.1 Å", "on_the_relaxed_bare_face": "each element's outermost atom lies at a depth of 0.0 Å for B and 0.3 Å for Hf", "bare_work_function_eV": 4.37}, "film": {"formula": "Hf5Te4", "space_group": "I4/m", "lattice_lengths_A": [10.664, 10.664, 3.773], "face": "(110)", "cells_in_the_ending": 1, "outer_planes_before_relaxing": "HfTe, Te at 0.8 Å, Hf at 2.1 Å, Hf at 2.5 Å", "on_the_relaxed_bare_face": "each element's outermost atom lies at a depth of 0.0 Å for Te and 0.4 Å for Hf", "note": "The lattice lengths are the unstrained crystal's, and the bare levels the strained film's.", "bare_work_function_eV": 3.49}, "fit": "4 cells of Hf₅Te₄(110) on 8 of HfB₂(10-11), with [1-1-3] along [2-1-1-3], in 110.5 Å² and 216 atoms; the film is strained by −0.6% and −2.3% in the plane and +1.3% along its normal", "values": {"work_of_separation_J_per_m2": 1.75, "shortest_distance_across_A": 2.37, "contact_potential_eV": -0.88}, "standard_errors": {}, "definitions": {"work_of_separation_J_per_m2": "The energy to part the interface into two relaxed slabs, with the film still strained.", "shortest_distance_across_A": "The shortest distance between an atom of the substrate and one of the film.", "contact_potential_eV": "The film's work function less the substrate's, on the bare faces that join."}, "search": ["the learned potential PET-MAD, with D3's dispersion, relaxed 32 placings, and has a work of separation of 2.22 J/m² for this one", "HfB₂ ends, before relaxing and in one cell of its face, in B, Hf at 0.4 Å, B at 0.7 Å, B at 2.1 Å", "Hf₅Te₄ ends, before relaxing and in one cell of its face, in HfTe, Te at 0.8 Å, Hf at 2.1 Å, Hf at 2.5 Å"], "other_endings": [], "bonding": "shortest distance across 2.37 Å (Hf–B, the film's atom first); contacts within 1.17 times their covalent radii and 0.7 Å of both atoms' shortest: Hf–B 7.2 per nm² at 2.37–2.93 Å, Te–Hf 7.2 per nm² at 2.91–3.66 Å, Hf–Hf 3.6 per nm² at 3.04–3.25 Å", "structure": {"cell_A": [[-3.133, -8.818, 0.0], [10.965, -4.409, 0.0], [0.0, 0.0, 40.32]], "symbols": "B Hf B B Hf B B Hf B B Hf B B Hf B B Hf B B Hf B B Hf B B Hf B B Hf B B Hf B B Hf B B Hf B B Hf B B Hf B B Hf B B Hf B B Hf B B Hf B B Hf B B Hf B B Hf B B Hf B B Hf B B Hf B B Hf B B Hf B B Hf B B Hf B B Hf B B Hf B B Hf B B Hf B B Hf B B Hf B B Hf B B Hf B B Hf B B Hf B B Hf B B Hf B B Hf B B Hf B B Hf B B Hf B B Hf B B Hf B B Hf B Te Hf Te Hf Hf Hf Te Hf Te Te Hf Te Hf Hf Hf Te Hf Te Te Hf Te Hf Hf Hf Te Hf Te Te Hf Te Hf Hf Hf Te Hf Te Te Hf Te Hf Hf Hf Te Hf Te Te Hf Te Hf Hf Hf Te Hf Te Te Hf Te Hf Hf Hf Te Hf Te Te Hf Te Hf Hf Hf Te Hf Te", "substrate_atoms": 144, "positions_from_the_learned_potential_A": [[0.0, -6.54, 7.05], [1.57, -8.39, 7.31], [1.57, -5.92, 7.53], [1.57, -4.77, 9.06], [-0.0, -6.69, 9.45], [1.57, -8.6, 9.75], [1.57, -7.49, 11.2], [1.57, -5.0, 11.55], [0.0, -6.93, 11.9], [-0.0, -5.82, 13.32], [1.57, -7.75, 13.67], [1.56, -5.27, 14.03], [0.0, -8.57, 15.44], [0.0, -6.08, 15.83], [1.58, -8.0, 16.15], [1.59, -6.89, 17.62], [0.03, -8.8, 17.89], [0.04, -6.34, 18.33], [9.4, -6.54, 7.05], [0.0, -3.98, 7.31], [0.0, -1.51, 7.53], [0.0, -0.36, 9.06], [9.4, -6.69, 9.45], [-0.0, -4.2, 9.75], [0.0, -3.08, 11.2], [-0.0, -0.59, 11.55], [9.4, -6.93, 11.9], [9.4, -5.82, 13.32], [-0.0, -3.35, 13.67], [-0.0, -0.85, 14.02], [9.39, -8.57, 15.48], [9.4, -6.07, 15.77], [-0.02, -3.59, 16.18], [-0.03, -2.48, 17.64], [9.38, -8.79, 17.97], [9.36, -6.23, 18.2], [3.13, -6.54, 7.05], [4.7, -8.39, 7.31], [4.7, -5.92, 7.53], [4.7, -4.77, 9.06], [3.13, -6.69, 9.45], [4.7, -8.6, 9.75], [4.7, -7.49, 11.2], [4.7, -5.0, 11.55], [3.13, -6.93, 11.9], [3.13, -5.82, 13.32], [4.7, -7.75, 13.67], [4.7, -5.27, 14.02], [3.14, -8.56, 15.45], [3.13, -6.07, 15.79], [4.71, -8.0, 16.15], [4.7, -6.83, 17.58], [3.16, -8.79, 17.91], [3.16, -6.26, 18.2], [1.57, -2.13, 7.05], [3.13, -3.98, 7.31], [3.13, -1.51, 7.53], [0.0, -9.18, 9.06], [1.57, -2.28, 9.45], [3.13, -4.2, 9.75], [3.13, -3.08, 11.2], [-0.0, -9.41, 11.55], [1.57, -2.53, 11.9], [1.57, -1.41, 13.32], [3.13, -3.35, 13.67], [-0.0, -9.67, 14.02], [1.56, -4.15, 15.46], [1.56, -1.67, 15.76], [3.12, -3.58, 16.14], [3.13, -2.45, 17.67], [1.57, -4.36, 17.92], [1.55, -1.9, 18.14], [7.83, -10.95, 7.05], [-1.57, -8.39, 7.31], [-1.56, -5.92, 7.53], [-1.57, -4.77, 9.06], [7.83, -11.1, 9.45], [-1.57, -8.6, 9.75], [-1.57, -7.49, 11.2], [-1.57, -5.0, 11.55], [7.83, -11.34, 11.9], [7.83, -10.23, 13.32], [-1.57, -7.75, 13.67], [-1.57, -5.28, 14.04], [7.83, -12.97, 15.46], [7.84, -10.48, 15.84], [-1.56, -8.01, 16.16], [-1.55, -6.9, 17.66], [7.82, -13.22, 17.93], [7.87, -10.72, 18.29], [6.27, -6.54, 7.05], [7.83, -8.39, 7.31], [7.83, -5.92, 7.53], [7.83, -4.77, 9.06], [6.27, -6.69, 9.45], [7.83, -8.6, 9.75], [7.83, -7.49, 11.2], [7.83, -5.0, 11.55], [6.27, -6.93, 11.9], [6.27, -5.82, 13.32], [7.83, -7.75, 13.68], [7.83, -5.27, 14.02], [6.27, -8.56, 15.48], [6.26, -6.07, 15.78], [7.83, -7.99, 16.18], [7.83, -6.84, 17.57], [6.26, -8.75, 17.99], [6.26, -6.25, 18.16], [4.7, -2.13, 7.05], [6.27, -3.98, 7.31], [3.13, -10.33, 7.53], [3.13, -9.18, 9.06], [4.7, -2.28, 9.45], [6.26, -4.2, 9.75], [6.27, -3.08, 11.2], [3.13, -9.41, 11.55], [4.7, -2.53, 11.9], [1.57, -10.23, 13.32], [6.27, -3.34, 13.67], [3.14, -9.67, 14.02], [4.7, -4.14, 15.45], [1.57, -10.48, 15.75], [6.26, -3.58, 16.13], [3.13, -11.26, 17.65], [4.68, -4.32, 17.88], [1.57, -10.69, 18.11], [4.7, -10.95, 7.05], [9.4, -3.98, 7.31], [6.27, -10.33, 7.53], [6.27, -9.18, 9.06], [4.7, -11.1, 9.45], [9.4, -4.2, 9.75], [6.27, -11.9, 11.2], [6.27, -9.41, 11.55], [4.7, -11.34, 11.9], [4.7, -10.23, 13.32], [6.27, -12.16, 13.67], [6.27, -9.68, 14.03], [7.83, -4.14, 15.46], [4.71, -10.47, 15.77], [6.27, -12.4, 16.17], [6.27, -11.28, 17.71], [7.78, -4.35, 17.9], [4.7, -10.69, 18.16], [5.48, -12.06, 33.27], [3.95, -6.94, 32.85], [6.35, -8.42, 32.54], [7.04, -10.82, 31.13], [2.07, -7.08, 30.62], [4.54, -8.84, 30.26], [5.25, -11.29, 28.9], [7.62, -12.72, 28.18], [6.12, -7.68, 28.1], [7.22, -11.42, 25.62], [5.72, -6.38, 25.54], [4.55, -8.93, 24.88], [5.23, -11.4, 23.5], [3.78, -6.54, 23.02], [6.24, -8.29, 22.68], [6.96, -10.73, 21.31], [9.09, -4.54, 20.58], [4.24, -8.35, 20.58], [5.09, -4.35, 33.27], [0.43, -8.04, 32.85], [2.82, -9.53, 32.54], [6.64, -3.1, 31.13], [-1.46, -8.18, 30.62], [1.02, -9.95, 30.26], [4.85, -3.58, 28.9], [7.23, -5.01, 28.18], [2.59, -8.78, 28.1], [6.83, -3.7, 25.62], [2.2, -7.48, 25.54], [1.05, -10.04, 24.92], [4.86, -3.68, 23.45], [0.31, -7.58, 23.06], [2.74, -9.48, 22.67], [6.62, -3.14, 21.17], [5.53, -5.79, 20.42], [0.73, -9.27, 20.64], [-1.96, -6.55, 33.27], [7.48, -5.84, 32.85], [9.87, -7.32, 32.54], [-0.41, -5.31, 31.13], [5.59, -5.98, 30.62], [8.07, -7.74, 30.26], [8.77, -10.19, 28.9], [0.18, -7.21, 28.18], [9.64, -6.58, 28.1], [-0.22, -5.9, 25.62], [9.25, -5.27, 25.54], [8.1, -7.82, 24.84], [8.81, -10.26, 23.49], [7.35, -5.44, 23.06], [9.91, -7.08, 22.69], [-0.4, -5.08, 21.32], [-1.58, -7.34, 20.15], [7.97, -7.25, 20.63], [1.57, -5.45, 33.27], [0.04, -0.32, 32.85], [2.43, -1.81, 32.54], [3.12, -4.21, 31.13], [9.12, -4.87, 30.62], [0.63, -2.23, 30.26], [1.33, -4.68, 28.9], [3.7, -6.11, 28.18], [2.2, -1.06, 28.1], [3.31, -4.8, 25.62], [-1.33, -8.58, 25.54], [0.68, -2.31, 24.94], [1.42, -4.72, 23.48], [7.79, -13.1, 23.08], [2.43, -1.75, 22.7], [3.13, -4.16, 21.07], [1.81, -6.66, 20.15], [0.6, -1.45, 20.58]], "relaxed_positions_A": [[0.0, -6.54, 7.05], [1.57, -8.39, 7.31], [1.57, -5.92, 7.53], [1.57, -4.77, 9.06], [-0.0, -6.69, 9.45], [1.57, -8.6, 9.75], [1.57, -7.49, 11.2], [1.57, -5.0, 11.55], [0.0, -6.93, 11.9], [0.0, -5.82, 13.32], [1.57, -7.74, 13.68], [1.56, -5.26, 14.03], [0.0, -8.56, 15.46], [0.0, -6.08, 15.84], [1.58, -7.99, 16.16], [1.59, -6.87, 17.63], [0.04, -8.78, 17.9], [0.04, -6.32, 18.35], [9.4, -6.54, 7.05], [0.0, -3.98, 7.31], [0.0, -1.51, 7.53], [0.0, -0.36, 9.06], [9.4, -6.69, 9.45], [-0.0, -4.2, 9.75], [0.0, -3.08, 11.2], [0.0, -0.59, 11.55], [9.4, -6.93, 11.9], [9.4, -5.82, 13.32], [-0.0, -3.34, 13.68], [-0.0, -0.85, 14.03], [9.39, -8.56, 15.49], [9.4, -6.05, 15.8], [-0.02, -3.58, 16.19], [-0.04, -2.47, 17.65], [9.38, -8.79, 17.99], [9.36, -6.25, 18.24], [3.13, -6.54, 7.05], [4.7, -8.39, 7.31], [4.7, -5.92, 7.53], [4.7, -4.77, 9.06], [3.13, -6.69, 9.45], [4.7, -8.6, 9.75], [4.7, -7.49, 11.2], [4.7, -5.0, 11.55], [3.13, -6.93, 11.9], [3.13, -5.82, 13.32], [4.7, -7.75, 13.68], [4.7, -5.26, 14.02], [3.14, -8.55, 15.47], [3.13, -6.06, 15.81], [4.71, -7.98, 16.18], [4.71, -6.81, 17.59], [3.16, -8.77, 17.94], [3.15, -6.24, 18.21], [1.57, -2.13, 7.05], [3.13, -3.98, 7.31], [3.13, -1.51, 7.53], [0.0, -9.18, 9.06], [1.57, -2.28, 9.45], [3.13, -4.2, 9.75], [3.13, -3.08, 11.2], [0.0, -9.41, 11.55], [1.57, -2.53, 11.9], [1.57, -1.41, 13.32], [3.13, -3.34, 13.68], [-0.0, -9.66, 14.02], [1.55, -4.14, 15.47], [1.56, -1.65, 15.8], [3.12, -3.57, 16.17], [3.12, -2.45, 17.68], [1.56, -4.35, 17.91], [1.54, -1.91, 18.19], [7.83, -10.95, 7.05], [-1.57, -8.39, 7.31], [-1.56, -5.92, 7.53], [-1.57, -4.77, 9.06], [7.83, -11.1, 9.45], [-1.57, -8.6, 9.75], [-1.57, -7.49, 11.2], [-1.57, -5.0, 11.55], [7.83, -11.34, 11.9], [7.83, -10.23, 13.32], [-1.57, -7.74, 13.69], [-1.57, -5.26, 14.04], [7.83, -12.96, 15.48], [7.84, -10.48, 15.86], [-1.56, -8.0, 16.18], [-1.55, -6.89, 17.68], [7.82, -13.22, 17.95], [7.87, -10.72, 18.31], [6.27, -6.54, 7.05], [7.83, -8.39, 7.31], [7.83, -5.92, 7.53], [7.83, -4.77, 9.06], [6.27, -6.69, 9.45], [7.83, -8.6, 9.75], [7.83, -7.49, 11.2], [7.83, -5.0, 11.55], [6.27, -6.93, 11.9], [6.27, -5.82, 13.32], [7.83, -7.75, 13.68], [7.83, -5.26, 14.03], [6.27, -8.56, 15.5], [6.26, -6.05, 15.8], [7.83, -7.98, 16.2], [7.83, -6.82, 17.58], [6.26, -8.75, 18.03], [6.26, -6.26, 18.2], [4.7, -2.13, 7.05], [6.27, -3.98, 7.31], [3.13, -10.33, 7.53], [3.13, -9.18, 9.06], [4.7, -2.28, 9.45], [6.26, -4.2, 9.75], [6.27, -3.08, 11.2], [3.13, -9.41, 11.55], [4.7, -2.53, 11.9], [1.57, -10.23, 13.32], [6.27, -3.34, 13.67], [3.14, -9.66, 14.02], [4.69, -4.14, 15.46], [1.56, -10.46, 15.77], [6.25, -3.57, 16.17], [3.12, -11.24, 17.66], [4.66, -4.31, 17.92], [1.56, -10.67, 18.14], [4.7, -10.95, 7.05], [9.4, -3.98, 7.31], [6.27, -10.33, 7.53], [6.27, -9.18, 9.06], [4.7, -11.1, 9.45], [9.4, -4.2, 9.75], [6.27, -11.9, 11.2], [6.27, -9.41, 11.55], [4.7, -11.34, 11.9], [4.7, -10.23, 13.32], [6.27, -12.15, 13.68], [6.27, -9.67, 14.04], [7.83, -4.14, 15.48], [4.7, -10.47, 15.8], [6.26, -12.39, 16.2], [6.26, -11.27, 17.73], [7.78, -4.36, 17.95], [4.7, -10.67, 18.18], [5.53, -12.13, 33.38], [4.0, -7.01, 32.96], [6.39, -8.5, 32.65], [7.08, -10.89, 31.25], [2.12, -7.15, 30.73], [4.59, -8.92, 30.37], [5.29, -11.37, 29.01], [7.66, -12.8, 28.29], [6.16, -7.75, 28.21], [7.27, -11.49, 25.73], [5.77, -6.45, 25.65], [4.59, -9.01, 24.95], [5.26, -11.48, 23.6], [3.77, -6.62, 23.1], [6.28, -8.38, 22.75], [7.02, -10.83, 21.43], [9.16, -4.6, 20.64], [4.25, -8.39, 20.65], [5.14, -4.42, 33.38], [0.48, -8.11, 32.96], [2.87, -9.6, 32.65], [6.69, -3.18, 31.25], [-1.41, -8.25, 30.73], [1.07, -10.02, 30.37], [4.9, -3.65, 29.01], [7.27, -5.08, 28.29], [2.64, -8.85, 28.21], [6.88, -3.77, 25.73], [2.24, -7.55, 25.65], [1.1, -10.1, 25.0], [4.93, -3.77, 23.56], [0.38, -7.64, 23.16], [2.77, -9.58, 22.74], [6.67, -3.27, 21.26], [5.55, -5.87, 20.43], [0.76, -9.27, 20.68], [-1.91, -6.62, 33.38], [7.53, -5.91, 32.96], [9.92, -7.39, 32.65], [-0.36, -5.38, 31.25], [5.64, -6.05, 30.73], [8.11, -7.82, 30.37], [8.82, -10.26, 29.01], [0.22, -7.29, 28.29], [9.69, -6.65, 28.21], [-0.17, -5.98, 25.73], [9.29, -5.35, 25.65], [8.14, -7.89, 24.92], [8.84, -10.33, 23.61], [7.39, -5.52, 23.18], [9.97, -7.14, 22.77], [-0.36, -5.18, 21.44], [-1.55, -7.36, 20.17], [8.0, -7.25, 20.71], [1.61, -5.52, 33.38], [0.09, -0.4, 32.96], [2.48, -1.88, 32.65], [3.17, -4.28, 31.25], [9.17, -4.95, 30.73], [0.67, -2.3, 30.37], [1.38, -4.75, 29.01], [3.75, -6.18, 28.29], [2.25, -1.14, 28.21], [3.35, -4.88, 25.73], [-1.28, -8.65, 25.65], [0.73, -2.37, 25.01], [1.47, -4.78, 23.58], [7.86, -13.15, 23.18], [2.5, -1.78, 22.77], [3.2, -4.24, 21.19], [1.83, -6.65, 20.15], [0.66, -1.49, 20.62]], "largest_force_eV_per_A": 0.03}, "run_times": ["structure search with the learned potential PET-MAD and D3 (216 atoms): 261 s on 16 vCPUs (AMD EPYC).", "r²SCAN+rVV10 relaxation of a slab in our DFT code, 3 runs (72 to 216 atoms): 114 to 1,678 s each on 16 vCPUs (Intel Xeon).", "r²SCAN+rVV10 single point of a slab in our DFT code (216 atoms): 454 s on 60 vCPUs (AMD EPYC).", "r²SCAN+rVV10 single point of a slab in our DFT code, 2 runs (72 to 144 atoms): 181 to 315 s each on 16 vCPUs (Intel Xeon)."]}